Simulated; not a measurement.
{"formula": "TlCl", "space_group": "Pm-3m", "property": "the optical frequencies, with the atoms that move in each", "method": {"name": "lattice dynamics at Γ, starting from the crystal as relaxed in vdW-DF2", "program": "VASP 6.6.1", "run_in": "vdW-DF2", "as_run": ["VASP calculated the vibrations at Γ from displacements in vdW-DF2, for the relaxed crystal."], "in_general": "The harmonic frequencies at the zone centre of the primitive cell are calculated in the ground state's own method and magnetic order, for a metal or an insulator. They leave out the longitudinal shift, anharmonicity and the rest of the zone, so they can't show that a crystal is stable. Against 15 or more crystals' measurements, r²SCAN's and HSE06's highest frequency was typically 2 or 3% off, more if soft. Our DFT code gives the force constants, or VASP the forces on displaced atoms, from which our own scripts take them. The scripts impose the crystal's symmetry and the acoustic sum rule, and find the modes."}, "notes": ["VASP calculated the vibrations at Γ from displacements in vdW-DF2, for the relaxed crystal."], "structure": {"cell": {"a": 3.981}, "sites": [["Tl", "1a", 0, 0, 0], ["Cl", "1b", 0.5, 0.5, 0.5]], "relaxed_in": "vdW-DF2", "starting_structure": "a measured one from the Crystallography Open Database"}, "values": {"lowest_optical_vibration_at_Γ_in_cm⁻¹": 43, "highest_vibration_at_Γ_without_the_longitudinal_shift_in_cm⁻¹": 43}, "notes_on_the_results": {"notes": ["Optical vibrations at Γ in cm⁻¹: 43 (×3). Its kinetic energy is 85% Cl and 15% Tl. In a polar crystal these are the transverse frequencies.", "Each element's frequency in cm⁻¹, if one of its atoms moved in every primitive cell, all in step, with the other atoms held, as a root mean square over sites and directions: Tl 17 and Cl 40. That leaves out the forces between an atom and its own copies, the nearest 4.0 Å away, so an atom that moved alone could be far faster. The root mean square of all the frequencies at Γ, with the three acoustic ones as zero, is 31 cm⁻¹."]}, "run_times": {"this_calculation": ["VASP, vdW-DF2 forces in one displaced cell for Γ phonons, 2 runs (2 atoms, 256 k-points): 26 s to 1.9 min each on 16 vCPUs."]}}